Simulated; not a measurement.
{"formula": "ScCu", "space_group": "Cmcm", "property": "relaxed structure and formation energy", "method": {"name": "r²SCAN", "program": "dft", "known_error": "On alloys and other crystals with few anions or none in our tests, it missed measured formation enthalpies by 0.05 eV per atom and volumes by 1.5% on average. Its competing phases and elements may have used any of our builds. Put on one zero, their energies agreed within 0.13 meV per atom in nine of ten, but about one magnetic run in fifty ended in another state."}, "notes": ["A learned potential took the relaxation's first steps, and DFT finished it. No distortion of lower symmetry was looked for, except any that an order of spins or orbitals brings, so the crystal may be unstable against one.", "The hull is built from a list of measured and predicted phases of these elements, in the same method. Most of those were relaxed by a learned potential and then loosely by DFT, which in a few left the potential's cell as it was.", "In our tests the cohesive energies of 22 transition metals missed by 0.4 eV per atom on average, and a compound carries its elements' errors in proportion.", "The states at the Fermi level are averaged over about 0.1 eV.", "The formation energy is relative to hcp Sc (ferromagnetic in r²SCAN, unlike the real metal; the moments lower that metal by about 40 meV per Sc atom) and fcc Cu."], "structure": {"cell": {"a": 3.27, "b": 9.97, "c": 4.299}, "sites": [["Sc", "4c", 0, 0.1417, 0.25], ["Cu", "4c", 0, 0.425, 0.25]], "relaxed_in": "r²SCAN", "before_relaxation": {"source": "a calculated one from the Alexandria database", "space_group": "Cmcm", "cell": {"a": 3.285, "b": 10.042, "c": 4.323}, "sites": [["Sc", "4c", 0, 0.1429, 0.25], ["Cu", "4c", 0, 0.4242, 0.25]]}}, "values": {"formation_energy_eV_per_atom": -0.238, "energy_above_hull_meV_per_atom": 31, "cohesive_energy_eV_per_atom": 4.2, "band_gap_eV": 0.0, "states_at_fermi_level_per_eV_per_atom": 0.81, "unenhanced_sommerfeld_coefficient_mJ_per_K2_per_mol_of_atoms": 1.91, "density_g_per_cm3": 5.14, "volume_Å3_per_atom": 17.52, "magnetic_order": "none", "dimensions_of_bonding": 3, "is_polar": false, "nearest_neighbours_Å": {"Cu–Cu": 2.62, "Sc–Cu": 2.71}, "neighbours": {"Sc": "7 Cu (2 at 2.71, 4 at 2.78 and 1 at 2.82 Å) and 8 Sc (2 at 3.27, 4 at 3.46 and 2 at 3.55 Å)", "Cu": "4 Cu (2 at 2.62 and 2 at 3.27 Å) and 7 Sc (2 at 2.71, 4 at 2.78 and 1 at 2.82 Å)"}, "lowest_mixture_of_other_formulas": [{"formula": "Sc7Cu10", "space_group": "Cmce", "share_of_atoms": 0.654, "formation_energy_eV_per_atom": -0.248, "structure_is_by_analogy": true}, {"formula": "Sc2Cu", "space_group": "Pnma", "share_of_atoms": 0.346, "formation_energy_eV_per_atom": -0.205, "structure_is_by_analogy": true}], "energy_above_that_mixture_meV_per_atom": -5}, "measured": ["Measured on ScCu (CsCl type, Pm-3m): band gap 0 eV (a metal, no gap).", "Measured on ScCu (Pm-3m): volume 17.26 Å³/atom (diffraction)."], "notes_on_the_results": {"notes": ["The crystal lies 31 meV per atom above another structure of this formula, a measured one (COD 1523972) in space group Pm-3m. That structure has a formation energy of −0.270 eV per atom and 16.9 Å³ per atom, and is listed with 2 atoms in its primitive cell. On its own mesh of k-points, that structure's gap is zero in r²SCAN.", "No lower state came from starting with parallel or opposed spins."]}, "run_times": {"relaxation_and_ground_state": ["The learned potential PET-MAD, first guess at the structure, which DFT may not use (4 atoms): 12 s on 4 vCPUs (AMD EPYC).", "r²SCAN single point, 11 runs: from 6 s (4 atoms, 432 k-points, light settings) to 32 s (8 atoms, 240 k-points, spin-polarised, light settings) on 4 vCPUs (Intel Xeon), summing to 3.0 min.", "r²SCAN relaxation (4 atoms, 540 k-points, 6 steps): 16 s on 4 vCPUs (Intel Xeon).", "r²SCAN relaxation (4 atoms, 3,000 k-points, 6 steps): 26 s on 16 vCPUs (Intel Xeon).", "r²SCAN single point with band energies (4 atoms, 576 k-points, bands at 490 k-points): 19 s on 4 vCPUs (Intel Xeon).", "Together these used 22 vCPU-minutes."]}}